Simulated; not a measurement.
{"step": "SiH2F2* → SiHF2* + H*", "face": "MnP-type RhSi(011)", "about": "Part of a network of reactions for the thermal atomic layer deposition of RhSi on itself. The slab was cut from the crystal at rev-vdW-DF2's lattice (a = 5.570, b = 3.107, c = 6.393 Å), and is 7.0 Å thick, with its lowest 50% of atoms held and Si outermost. In rev-vdW-DF2 it had the lowest surface energy of 38 endings of 9 low-index faces that aren't polar, each in its smallest cell, at chemical potentials midway between those of the film's equilibria with its two neighbouring solids. In rev-vdW-DF2's tests of this slab with Cl, CO and an adatom, a finer k-mesh than the energies' moved an energy of adsorption by up to 0.02 eV (1.2%), and more held layers by 0.05 eV (3.8%), where the percentages are of those energies' mean size. The film is taken to be this form of the crystal, though it may grow in another, or be amorphous.", "method": "Plane-wave PAW DFT in our DFT code. rev-vdW-DF2 made the structures and vibrations, from starts that learned potentials proposed, and r²SCAN+rVV10, optB88-vdW and RPBE are single points on those structures. optB88-vdW is close kin to rev-vdW-DF2, so their agreement shows little, and RPBE has no dispersion, so it binds large fragments too weakly. A star marks what is adsorbed. Each fragment is alone in its cell on a clean face, where a film that grows is crowded and rough. Energies are electronic, with no zero-point energy unless they say so. The slab is Rh48Si48, with its lowest 48 atoms held, in a cell of 1.58 nm² by 25 Å, with a dipole correction. Its k-mesh is 2×2 shifted for structures and 2×2 shifted for energies, which are extrapolated from a Gaussian smearing of 0.2 eV. Each energy had a search for lower electronic states. rev-vdW-DF2's also tested for a magnet, and the other methods have spin only where it found one. Wavenumbers are with the slab held still, so by the reduced mass the stretch of a bond to one of its atoms is too low, by up to about half where that atom is much the lighter. Reactants and products are each at their lowest found, and apart, from runs that aren't among those timed here. For a metal complex that any cycle doses, a whole silane, H2, O2, O3 and N2O, that is only among the forms in which it lands from the gas. Free molecules and solids were relaxed in rev-vdW-DF2 too, in cells and meshes of their own, and each method has one cutoff for them and the slab. Atoms count as bonded within 1.22 times the sum of their covalent radii plus 0.1 Å, and hollows of different stacking aren't told apart.", "search": "The learned potential PET-MAD began 18 scans and 40 guesses with the bonds half made, and refined the lowest, which it also tried at 24 other places. Another learned potential climbed from 32 copies of the lowest tops. DFT tried 4 of the lowest paths, and a lower one may exist. Moves between sites and conformers are taken to be faster than the step. One calculator jumped between all these structures, which is the likely cause of any warning on its trajectory's energy.", "known_errors": ["Against 15 barriers of small molecules on Ru, Rh, Ir and NiAl, derived from measurements (three are those of functionals that match molecular beams, one of them RPBE), the mean absolute error was 0.41 eV (46% of the mean size) in rev-vdW-DF2, 0.50 (55%) in r²SCAN+rVV10, 0.35 (39%) in optB88-vdW and 0.16 (18%) in RPBE. On average rev-vdW-DF2 put the 7 from the gas 0.56 eV (77%) too low, the 5 splittings on the surface 0.29 eV (31%) too low and the 3 recombinations 0.28 eV (22%) too high. In rev-vdW-DF2, 29 differences between them of over 0.2 eV (0.87 on average) were 58% off, and 86% had the right sign. So rev-vdW-DF2 missed our pass mark (0.2 eV and 25%, with differences under 50% off and 85% right in sign). RPBE met it. Trends between faces are barely tested. No measured case had a halogen, a precursor or a large ligand, or was on Mo or a silicide.", "A random 162 steps were searched again on PET-MAD alone, about three times as hard and from another seed. In rev-vdW-DF2 its top was over 0.1 eV lower (about 14% of a typical barrier) in 24, and that much higher in 11. Only 10 of the lower ones were converged saddles that lead to the products, and those were at most 0.5 eV lower.", "As a test of the program alone, VASP made r²SCAN+rVV10 single points on the same structures for 1099 steps of smaller fragments without spin. Its barriers differed from our DFT code's by a mean 0.004 eV (0.6% of their mean size), and by at most 0.03."], "outcome": "The top is a saddle that was converged on DFT's forces, with a negative curvature along its mode. DFT relaxations from its two sides gave the structures before and after it. Those could stop at 0.05 eV/Å, so either may be a shelf and no true minimum.", "top_above_the_reactants_eV": {"rev-vdW-DF2": 0.01, "r²SCAN+rVV10": 0.03, "optB88-vdW": 0.02, "RPBE": 0.03, "range": "0.02 eV, of values near zero (0.02 eV without RPBE)"}, "top_above_the_free_molecule_eV": {"rev-vdW-DF2": -0.53, "r²SCAN+rVV10": -0.64, "optB88-vdW": -0.48, "RPBE": 0.09, "range": "0.73 eV, 168% of their mean size (0.16 eV without RPBE)", "signs": "differ, but only by RPBE's"}, "reaction_energy_eV": {"rev-vdW-DF2": -0.92, "r²SCAN+rVV10": -1.04, "optB88-vdW": -0.91, "RPBE": -0.89, "range": "0.15 eV, 16% of their mean size (0.13 eV without RPBE)", "signs": "agree"}, "rates": {"about": "By transition-state theory, at kT/h over the highest in free energy of the top and the two sides, with no tunnelling, diffusion or count of equivalent paths. Where two fragments meet, a constant is per site, and is to be multiplied by both coverages. The adsorbate's atoms vibrate harmonically on a rigid slab, with imaginary modes and those under 50 cm⁻¹ raised to that, which understates the entropy of what is loosely bound.", "°C": [200, 300, 400], "forward": {"rev-vdW-DF2_zero_point_change_to_the_top_eV": -0.04, "rev-vdW-DF2_prefactor_over_the_top_at_300_°C_per_s": "5.4e+12", "log10_rate_constant_per_s": {"rev-vdW-DF2": [13.0, 13.0, 13.0], "r²SCAN+rVV10": [12.9, 12.9, 12.9], "optB88-vdW": [13.0, 13.0, 13.0], "RPBE": [12.8, 12.8, 12.9], "range": [0.2, 0.2, 0.1], "range_without_RPBE": [0.1, 0.1, 0.1]}}, "backward": {"rev-vdW-DF2_zero_point_change_to_the_top_eV": -0.04, "rev-vdW-DF2_prefactor_over_the_top_at_300_°C_per_s": "2.3e+13", "log10_rate_constant_per_s": {"rev-vdW-DF2": [3.7, 5.5, 6.7], "r²SCAN+rVV10": [2.3, 4.3, 5.7], "optB88-vdW": [3.8, 5.5, 6.7], "RPBE": [3.9, 5.6, 6.8], "range": [1.6, 1.3, 1.1], "range_without_RPBE": [1.5, 1.2, 1.0]}}, "from_the_gas": {"about": "Of an ideal gas that is trapped at every collision, and then either leaves or takes this step, on 15 sites a nm².", "collisions_per_site_and_s_at_10_Pa": [9800.0, 8900.0, 8200.0], "log10_chance_per_collision": {"rev-vdW-DF2": [0.0, 0.0, -0.1], "r²SCAN+rVV10": [0.0, 0.0, 0.0], "optB88-vdW": [0.0, 0.0, -0.1], "RPBE": [-4.3, -4.1, -3.8], "range": [4.3, 4.1, 3.8], "range_without_RPBE": [0.0, 0.0, 0.1]}}}, "in_rev-vdW-DF2": {"apart": {"SiH2F2*": "Si to 1 Rh; H to 1 Rh", "SiHF2*": "Si to 2 Rh; H to 1 Rh", "H*": "H to 1 Si"}, "along_the_path": {"before": {"eV_against_the_top_on_the_structures_mesh": -0.01, "parting_Si2–H3_Å": 1.84, "bonded": "Si to 1 Rh; H to 1 Rh"}, "top": {"eV_against_the_top_on_the_structures_mesh": 0.0, "parting_Si2–H3_Å": 2.06, "bonded": "Si to 1 Rh; H to 1 Rh"}, "after": {"eV_against_the_top_on_the_structures_mesh": -0.05, "parting_Si2–H3_Å": 2.46, "bonded": "Si to 1 Rh; H to 2 Rh"}}, "at_the_top": {"bonds_to_the_slab_Å": {"Si2–Rh(s)": [2.37], "H3–Rh(s)": [1.65]}, "own_bonds_Å": {"F1–Si2": 1.62, "Si2–H4": 1.49, "Si2–F5": 1.62}, "bader_charge_e": 0.03, "bader_charges_e": {"F1": -0.86, "Si2": 2.53, "H3": -0.12, "H4": -0.65, "F5": -0.87}, "work_function_eV": {"clean": 4.84, "with_it": 5.22}, "d_band_centre_of_the_bonded_atoms_when_clean_eV": -2.07, "largest_move_of_a_slab_atom_Å": 0.28, "wavenumbers_cm-1": "96i 51 60 74 165 226 334 348 430 766 782 807 824 1710 2119", "structure_Å": "F1 0.00 0.00 2.96; Si2 -0.87 0.79 1.85; H3 -1.24 -0.97 0.85; H4 -0.52 2.23 2.07; F5 -2.39 0.63 2.41; Rh(s) -0.36 -0.13 -0.27"}}, "run_times": ["a search for a fragment's poses with the learned potential PET-MAD (101 atoms): 676 s on 16 vCPUs (Intel Xeon).", "a search for a step's saddles with the learned potential PET-MAD (101 atoms): 811 s on 16 vCPUs (AMD EPYC).", "rev-vdW-DF2 search for a saddle and its ends in our DFT code, with the learned potential PET-MAD choosing the steps, 2 runs (101 atoms): 268 to 2,018 s each on 16 vCPUs (AMD EPYC, Intel Xeon).", "rev-vdW-DF2 relaxation of a slab in our DFT code (96 atoms): 34 s on 16 vCPUs (AMD EPYC).", "rev-vdW-DF2 single point on a slab in our DFT code, with a search for lower electronic states, 3 runs (96 to 101 atoms): 30 to 276 s each on 16 vCPUs (AMD EPYC).", "r²SCAN+rVV10 single point on a slab in our DFT code, with a search for lower electronic states, 2 runs (96 to 101 atoms): 138 to 142 s each on 16 vCPUs (AMD EPYC).", "optB88-vdW single point on a slab in our DFT code, with a search for lower electronic states, 2 runs (96 to 101 atoms): 26 to 41 s each on 16 vCPUs (AMD EPYC).", "RPBE single point on a slab in our DFT code, with a search for lower electronic states, 2 runs (96 to 101 atoms): 19 to 36 s each on 16 vCPUs (AMD EPYC, Intel Xeon).", "searches for saddles and their ends with a learned potential, and not DFT (101 atoms): 20 s on one shared H100.", "rev-vdW-DF2 force constants of an adsorbate by finite differences in our DFT code (101 atoms): 468 s on 16 vCPUs (AMD EPYC)."]}